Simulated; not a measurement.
{"formula": "Ti2Fe3", "space_group": "I4/mmm", "property": "magnetic ground state among collinear orders", "method": {"name": "r²SCAN", "program": "dft", "known_error": "On metals of V to Ni other than oxides and halides in our tests, it told rightly whether a magnet has a net moment or is an antiferromagnet in 82 of 96, made strong magnets' net moments 14% too large on average, and gave moments to 13 of 22 that have no magnetic order. Its competing phases and elements may have used any of our builds. Put on one zero, their energies agreed within 0.13 meV per atom in nine of ten, but about one magnetic run in fifty ended in another state."}, "notes": ["The moments are spins alone, and a site's is that within a sphere whose radius is about 0.4 of its atom's shortest bond.", "A label such as Fe1 counts that element's sites, in the structure's order.", "Moments that are too large can reverse the polarisation's sign, as they do in iron.", "r²SCAN puts the magnetic metals Cr, Fe and Co too low in energy beside many of their compounds, so one that has been made can seem unstable, most of all where that element is among its competing phases.", "In our tests r²SCAN made most magnetic metals' net moments too large, a few by over half. A weak moment can be several times too large, and even a large one may not be real."], "caution": "Some of these results are doubtful; see the notes after them.", "values": {"magnetic_order": "ferrimagnetic", "kind_of_order_is_decided_in_this_method": true, "net_moment_μB_per_formula_unit": 3.72, "magnetisation_T": 0.66, "site_moments_μB": {"Ti": -0.74, "Fe1": 1.15, "Fe2": 2.53}, "spin_polarisation_at_fermi_level_percent": -19, "list_of_orders": [{"order": "parallel spins on Fe1 and Fe2 with Ti opposed", "energy_meV_per_magnetic_atom": 0}, {"order": "spins opposed in none of the Fe2–Fe2 pairs at 2.48 Å and all at 6.08 Å (2.5 μB on only 2/3 of the Fe)", "energy_meV_per_magnetic_atom": 18.6}, {"order": "spins opposed in 1/4 of the Fe2–Fe2 pairs at 2.48 Å and all at 6.08 Å (2.4 μB on only 2/3 of the Fe)", "energy_meV_per_magnetic_atom": 125}, {"order": "spins opposed in all of the Fe2–Fe2 pairs at 2.48 Å, none of the Fe1–Fe1 pairs at 2.97 Å and none of the Fe2–Fe2 pairs at 6.08 Å", "energy_meV_per_magnetic_atom": 317}]}, "structure": {"cell": {"a": 2.97, "c": 14.795}, "sites": [["Ti", "4e", 0, 0, 0.4004], ["Fe", "2a", 0, 0, 0], ["Fe", "4e", 0, 0, 0.2054]], "relaxed_in": "r²SCAN", "starting_structure": "a calculated one from the Open Quantum Materials Database"}, "ground_state": {"method": "r²SCAN", "program": "dft", "energy_above_hull_meV_per_atom": 60}, "notes_on_the_results": {"notes": ["By their coarse meshes of k-points, the list's energies can be several meV off.", "The polarisation is averaged over about 0.1 eV, and is negative since it favours the minority spin.", "This is the lowest state found from 18 collinear starts. The list's distances and energies, per Fe, are from rougher runs with fewer k-points, on the structure relaxed from parallel spins. With the two compared states relaxed and with the full k-points, the best other state whose large spins aren't parallel lies 16.3 meV per Fe higher. The list leaves out further states, from +211 up."]}}